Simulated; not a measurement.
{"formula": "HgZnTe2", "space_group": "Pmc2_1", "property": "Pockels effect", "method": {"name": "r²SCAN perturbation theory for χ⁽²⁾, the Raman tensors and the Born charges, and r²SCAN+rVV10 finite displacements for the vibrations at Γ, in a clamped cell at 0 K and at low optical frequency", "program": "The DFT code, with our own scripts for combining those by Veithen, Gonze and Ghosez's formula", "known_error": "The error of these figures isn't known, since our tests against measurement counted no such run."}, "notes": ["If spin–orbit coupling, which this response leaves out, makes the real gap narrower than r²SCAN's is without it, the electrons' response is probably larger, and if it closes or inverts the gap these values don't hold.", "The remaining notes are on the crystal's structure and ground state.", "The ground state's two gaps alone don't show whether spin–orbit coupling has inverted the bands.", "Without spin–orbit coupling, a narrow gap in r²SCAN+rVV10 of a compound of Sb, Te, Hg or Tl can be too wide as well as too narrow.", "With spin–orbit coupling a gap in r²SCAN+rVV10 is usually too narrow, unless the bands are inverted, so it needn't be nearer the real one than the gap without."], "caution": "Some of these results are doubtful; see the notes after them.", "values": {"largest_r_pm_per_V": null, "largest_n3r_pm_per_V": null, "largest_n3r_over_the_permittivity_along_the_field_pm_per_V": null}, "structure": {"cell": {"a": 4.421, "b": 7.71, "c": 7.327}, "sites": [["Hg", "2a", 0, 0.1731, 0], ["Zn", "2b", 0.5, 0.3364, 0.4907], ["Te", "2a", 0, 0.1769, 0.3834], ["Te", "2b", 0.5, 0.3497, 0.8512]], "relaxed_in": "r²SCAN+rVV10", "starting_structure": "a calculated one from the Alexandria database"}, "ground_state": {"method": "r²SCAN+rVV10", "program": "dft", "energy_above_hull_meV_per_atom": 13, "magnetic_order": "none"}, "notes_on_the_results": {"notes": ["This run failed a check, so its figures are only in these notes, as calculated, and aren't given as values. In r²SCAN+rVV10 the least direct gap is only 0.55 eV, under our limit of 0.7 eV, below which a response of third order depends strongly on the gap, and may not be converged.", "The electrons' response keeps r²SCAN's own gap, which is about 0.6 eV on its k-mesh, though a mesh can miss the band edges. The cell is clamped, as above its acoustic resonances, so the part that a piezoelectric strain adds is left out.", "r in pm/V, with its electrons' and its ions' parts in brackets, and x, y and z along a, b and c: r₃₃ = −10.3 (−7.82, −2.47), r₂₃ = +5.82 (+3.42, +2.40), r₅₁ = +5.04 (+2.83, +2.22), r₄₂ = +3.95 (+3.36, +0.59), r₁₃ = +3.33 (+2.88, +0.45), and symmetry gives the rest.", "The largest coefficient for any polarisation of the light and direction of the field is 10.3 pm/V, for light polarised along c and a field along c. The clamped permittivity along that field is 14.9.", "Of that coefficient, taken as positive, the electrons give +7.82 pm/V and the ions +2.47. The ions' largest parts come from the vibrations at 46 cm⁻¹ (+1.64 pm/V, with its kinetic energy 42% on Te, 32% on Zn and 26% on Hg), 22 cm⁻¹ (+0.51 pm/V, with 62% on Hg and 31% on Te) and 128 cm⁻¹ (−0.43 pm/V, with 91% on Te).", "The electrons' refractive index n at low frequency is 3.120 for light polarised along a, 3.128 along b and 3.152 along c. A field E changes the refractive index n by −n³rE/2.", "The product n³r reaches 322 pm/V, for about the same light and field as r.", "The ratio of n³r to the clamped permittivity along the field reaches 21.6 pm/V, for about the same light and field as r.", "The remaining notes are on the crystal's structure and ground state.", "Another structure of this formula, one built by analogy in space group I-42d, lies 10 meV per atom below the crystal."]}, "run_times": {"this_property": ["r²SCAN DFPT Raman tensors and χ⁽²⁾ with their ground state (8 atoms, 60 k-points, 546-point k-mesh for the density and further k-points of its own for the field's response): 12 min on 16 vCPUs (AMD EPYC).", "r²SCAN+rVV10 finite-difference Γ-point phonons with their ground state (8 atoms, 160 k-points): 3.3 min on 16 vCPUs (Intel Xeon).", "r²SCAN DFPT permittivity and Born charges with their ground state (8 atoms, 160 k-points, further k-points of its own for the field's response): 44 s on 16 vCPUs (AMD EPYC).", "Together these used 4.4 vCPU-hours."]}}